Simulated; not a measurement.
{"formula": "TaVC2", "space_group": "R-3m", "property": "Raman spectrum", "method": {"name": "harmonic modes at Γ, from force constants by displacements in r²SCAN", "program": "The DFT code, with our own scripts for the modes and their symmetries", "known_error": "In our tests on 8 metals, half of 23 measured Raman lines were met within 2.1%, but three were 13 to 15% off."}, "notes": ["Only a few kinds of bond are examined in naming a mode's motion, so it may also stretch others.", "The lines' areas aren't calculated.", "The magnetic order has less symmetry than the atoms, and the modes are averaged over its domains, so any splitting that it causes is left out.", "Scattering by magnons is left out.", "The k-points can move a metal's low modes far: in our tests a denser mesh raised one by half in one metal, and made a large imaginary one real in another.", "The values leave out spin–orbit coupling.", "The remaining notes are on the crystal's structure and ground state.", "r²SCAN can give a metal moments that are too large, or that the real one lacks, and can choose the wrong order."], "caution": "Some of these results are doubtful; see the notes after them.", "values": {"lines_allowed_by_symmetry": 2, "strongest_line_cm-1": null, "strongest_line_percent_of_area": null, "strongest_line_efficiency_1e-9_per_cm_per_sr": null, "total_efficiency_1e-9_per_cm_per_sr": null, "lines": [{"frequency_cm-1": 618, "symmetry": "Eg", "kinetic_energy_and_motion": "C 100%; stretches Ta–C and V–C"}, {"frequency_cm-1": 707, "symmetry": "A1g", "kinetic_energy_and_motion": "C 100%; stretches Ta–C and V–C"}], "optical_modes_by_where_symmetry_allows_them": {"Raman": "A1g + Eg", "infrared": "2A2u + 2Eu"}}, "structure": {"cell": {"a": 3.074, "c": 14.85}, "sites": [["Ta", "3a", 0, 0, 0], ["V", "3b", 0, 0, 0.5], ["C", "6c", 0, 0, 0.2466]], "relaxed_in": "r²SCAN", "starting_structure": "a calculated one from the Alexandria database"}, "ground_state": {"method": "r²SCAN", "program": "dft", "energy_above_hull_meV_per_atom": 62, "magnetic_order": "antiferromagnetic"}, "notes_on_the_results": {"notes": ["In r²SCAN the crystal has no gap, so any laser would be in resonance.", "A separate calculation of its harmonic spectrum, by frozen waves, found no imaginary mode at its own wavevectors.", "The remaining notes are on the crystal's structure and ground state.", "In its magnetic order, a distortion strains the crystal by up to 0.2%, which is averaged out in the structure that is given."]}, "run_times": {"this_property": ["r²SCAN finite-difference Γ-point phonons with their ground state (8 atoms, 1,008 k-points, spin-polarised): 8.4 min on 16 vCPUs (Intel Xeon)."]}}